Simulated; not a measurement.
{"formula": "SrZnF5", "space_group": "C2/c", "property": "electronic permittivity and Born charges", "method": {"name": "HSE06 perturbation theory, with the ions held, on the structure from r²SCAN, in its magnetic order and averaged over that order's domains", "program": "dft", "known_error": "In our tests of HSE06 on 15 magnetic insulators, beside four in which it gave no value or didn't finish, the electronic permittivity was typically 6% from the measured one, and no crystal's mean error was much over 10%, except in two compounds of Eu, whose values were 20 and 51% too high."}, "notes": ["The indices and the reflectance, at normal incidence, hold well below the gap and above the vibrations, and the polarisability is by Clausius and Mossotti's relation. A single permittivity is a mean over directions, and the single index and the reflectance follow from the mean electronic permittivity. The principal indices are listed lowest first, and the birefringence is their spread.", "Tensors have x along a and y in the plane of a and b, and a Born tensor is that of the atom at its site's listed position, with a row for each direction of the field. An element's sites are numbered in the structure's order.", "The structure's stability wasn't tested in HSE06.", "The remaining notes are on the crystal's structure and ground state.", "r²SCAN can choose the wrong magnetic order, or give one to a crystal that really has none."], "caution": "Some of these results are doubtful; see the notes after them.", "values": {"electronic_permittivity": 2.98, "refractive_index": 1.73, "principal_refractive_indices": [1.558, 1.74, 1.865], "birefringence": 0.307, "reflectance_below_the_gap": 0.071, "electronic_polarisability_Å3_per_formula_unit": 10.5, "electronic_permittivity_tensor": [[3.29, 0, 0.41], [0, 3.03, 0], [0.41, 0, 2.62]], "born_charges_e": [{"site": "Sr", "mean": 3.0, "tensor": [[3.25, 0, 0.36], [0, 3.13, 0], [0.39, 0, 2.62]]}, {"site": "Zn", "mean": 2.01, "tensor": [[1.57, -0.1, -0.53], [-0.03, 2.06, 0.15], [-0.53, 0.22, 2.4]]}, {"site": "F1", "mean": -1.0, "tensor": [[-0.53, 0, 0.61], [0, -0.96, 0], [0.6, 0, -1.5]]}, {"site": "F2", "mean": -1.1, "tensor": [[-0.52, -0.09, 0.31], [-0.04, -1.78, 0.06], [0.31, 0.16, -1.01]]}, {"site": "F3", "mean": -0.9, "tensor": [[-1.62, -0.15, -0.54], [-0.08, -0.33, 0.01], [-0.54, -0.02, -0.75]]}]}, "structure": {"cell": {"a": 9.33, "b": 6.565, "c": 8.013, "beta": 115.43}, "sites": [["Sr", "4e", 0, 0.4487, 0.25], ["Zn", "4a", 0, 0, 0], ["F", "4e", 0, 0.069, 0.25], ["F", "8f", 0.008, 0.291, 0.9721], ["F", "8f", 0.2166, 0.013, 0.6098]], "relaxed_in": "r²SCAN", "starting_structure": "a calculated one from the Alexandria database"}, "ground_state": {"method": "r²SCAN", "program": "dft", "energy_above_hull_meV_per_atom": 59, "magnetic_order": "antiferromagnetic"}, "notes_on_the_results": {"notes": ["Where the gap without exact exchange is narrow or closed, as it is here, HSE06's electronic permittivity can be far off.", "The remaining notes are on the crystal's structure and ground state.", "In r²SCAN, a gap as narrow as this crystal's is often half the real one, or less."]}, "run_times": {"this_property": ["HSE06 single point (28 atoms, 24 k-points, spin-polarised): 86 s on 16 vCPUs (Intel Xeon).", "HSE06 DFPT permittivity and Born charges with their ground state (28 atoms, 24 k-points, further k-points of its own for the field's response, spin-polarised): 30 min on 32 vCPUs (Intel Xeon).", "Together these used 16 vCPU-hours."]}}